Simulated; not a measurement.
{"formula": "Ho2(C2O4)(HPO3)2·4H2O", "space_group": "P-1", "property": "elastic stiffness", "method": {"name": "r²SCAN, from the stresses under strains of about 1% with the atoms relaxed, at 0 K", "program": "our DFT code", "known_error": "In our tests of r²SCAN on semiconductors and insulators without moments, the bulk modulus was typically 6% from the measured one (167 crystals), and the shear modulus 4%, mostly too high (57)."}, "notes": ["The constants are the independent ones, in Voigt's notation, with x along a and y in the plane of a and b.", "The first three moduli are a polycrystal's, as Hill's means of Reuss's and Voigt's bounds, and they give the sound speeds and the Debye temperature. The hydrostatic bulk modulus is a single crystal's, in the limit of zero pressure. The minimum conductivity is Cahill's estimate of what vibrations alone would carry in the same solid fully disordered, at high temperature, and isn't the crystal's.", "An elastically stable crystal can still have unstable vibrations.", "With 4f held in the core, any softening from those electrons' order or their response to a strain is left out. In our tests on 19 such crystals of trivalent lanthanides, eight of them elements, the bulk modulus was typically 4% from the measured one.", "The remaining notes are on the crystal's structure and ground state.", "Ho is calculated as trivalent, with its 4f electrons held in the core, so their moment and levels are left out. Its PAW file is pslibrary's, regenerated with an added f projector that was set by agreement with VASP.", "The gap in r²SCAN is usually too narrow, but the 4f levels that are left out, above all Pr's and Tb's, can really lie inside a wide gap, and make the real one narrower still."], "structure": {"cell": {"a": 6.418, "b": 6.822, "c": 7.514, "alpha": 110.7, "beta": 94.67, "gamma": 90.93}, "sites": [["Ho", "2i", 0.1234, 0.2214, 0.4339], ["H", "2i", 0.1663, 0.5163, 0.8183], ["H", "2i", 0.276, 0.3213, 0.8533], ["H", "2i", 0.3906, 0.7097, 0.2963], ["H", "2i", 0.5473, 0.1527, 0.932], ["H", "2i", 0.5426, 0.7629, 0.8721], ["C", "2i", 0.065, 0.9078, 0.0011], ["P", "2i", 0.3323, 0.747, 0.4797], ["O", "2i", 0.06, 0.7558, 0.8456], ["O", "2i", 0.1653, 0.9236, 0.1553], ["O", "2i", 0.1797, 0.5679, 0.4702], ["O", "2i", 0.1991, 0.9425, 0.5372], ["O", "2i", 0.2005, 0.3693, 0.7584], ["O", "2i", 0.4241, 0.2126, 0.993], ["O", "2i", 0.4685, 0.2296, 0.3898]], "relaxed_in": "r²SCAN", "starting_structure": "a measured one from the Crystallography Open Database"}, "values": {"bulk_modulus_GPa": 50.6, "shear_modulus_GPa": 26.3, "young_modulus_GPa": 67.2, "poisson_ratio": 0.28, "elastically_stable": true, "elastic_constants_GPa": {"C11": 124, "C12": 29.0, "C13": 28.9, "C22": 130, "C23": 32.9, "C33": 79.4, "C44": 21.5, "C55": 17.9, "C66": 30.5, "C14": -0.5, "C15": 6.2, "C16": -8.6, "C24": 8.9, "C25": 2.8, "C26": -15.2, "C34": 7.7, "C35": 13.6, "C36": -3.3, "C45": -4.7, "C46": 0.2, "C56": 1.5}, "density_g_per_cm3": 3.52, "hydrostatic_bulk_modulus_GPa": 44.1, "bulk_modulus_bounds_GPa": [44.1, 57.2], "shear_modulus_bounds_GPa": [22.4, 30.1], "universal_anisotropy_index": 2.0, "bulk_over_shear_modulus": 1.93, "young_moduli_along_x_y_z_GPa": [109, 107, 54.8], "linear_compressibilities_along_x_y_z_per_TPa": [5.14, 5.11, 12.4], "longitudinal_sound_speed_km_per_s": 4.93, "transverse_sound_speed_km_per_s": 2.73, "mean_sound_speed_km_per_s": 3.04, "debye_temperature_K": 418, "minimum_lattice_thermal_conductivity_W_per_m_K": 1.2}, "ground_state": {"method": "r²SCAN", "program": "our DFT code", "energy_above_hull_meV_per_atom": 113, "magnetic_order_without_4f_moments": "none"}, "run_times": {"this_property": ["Our DFT code, r²SCAN relaxation in a fixed cell for the elastic constants, 13 runs (30 atoms, 72 k-points): from 16 s (1 step) to 37 s (8 steps) on 16 vCPUs (AMD EPYC), summing to 5.9 min."]}}